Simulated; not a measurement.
{"formula": "KAgSe", "space_group": "P4/nmm", "property": "Bader charges", "method": {"name": "r²SCAN+rVV10, with Bader's analysis of the density", "program": "our DFT code", "known_error": "In our tests on over 100 crystals, our DFT code's and VASP's mean charges of an element differed by 0.01 e in the median, and by about 0.3 e at most, in perchlorates, where our DFT code's match a calculation with all the electrons."}, "notes": ["A Bader charge is not an oxidation state: in a salt it's usually smaller, and in an alloy it also counts how the atoms share the space.", "Our own script averages the atoms' charges, and gives any maximum of the density on a bond between two like atoms of a non-metal or metalloid to those atoms.", "The remaining notes are on the crystal's structure and ground state.", "A real form can lie above another if it is made at high pressure or temperature. DFT can also misrank two forms, as r²SCAN puts rutile above anatase, and hcp Co above bcc.", "r²SCAN+rVV10 puts Cu's and Ag's filled d levels too high, so such a compound's gap is typically 0.6 to 1.1 eV too narrow, and can close."], "caution": "The crystal's structure or ground state is in some doubt; see the notes after the results.", "structure": {"origin_choice": 2, "cell": {"a": 4.463, "c": 7.643}, "sites": [["K", "2c", 0.25, 0.25, 0.34], ["Ag", "2a", 0.75, 0.25, 0], ["Se", "2c", 0.25, 0.25, 0.7808]], "relaxed_in": "r²SCAN+rVV10", "starting_structure": "a measured one from the Crystallography Open Database"}, "values": {"mean_charges_e": {"K": 0.77, "Ag": 0.24, "Se": -1.01}, "mean_basin_volumes_Å3": {"K": 21.4, "Ag": 20.2, "Se": 34.5}}, "ground_state": {"method": "r²SCAN+rVV10", "program": "our DFT code", "energy_above_hull_meV_per_atom": 8, "magnetic_order": "none"}, "notes_on_the_results": {"notes": ["The remaining notes are on the crystal's structure and ground state.", "The crystal lies 8 meV per atom above another structure of this formula, one built by analogy with a form of KCuSe, in space group P6_3/mmc."]}, "run_times": {"this_property": ["Our DFT code, r²SCAN+rVV10 single point with Bader charges (6 atoms, 294 k-points): 15 s on 4 vCPUs (AMD EPYC)."]}}